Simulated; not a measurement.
{"formula": "Ti2CrPt9", "space_group": "P4/mmm", "property": "magnetic ground state among collinear orders", "method": {"name": "r²SCAN", "program": "dft", "known_error": "On metals of V to Ni other than oxides and halides in our tests, it told rightly whether a magnet has a net moment or is an antiferromagnet in 82 of 96, made strong magnets' net moments 14% too large on average, and gave moments to 13 of 22 that have no magnetic order. Its competing phases and elements may have used any of our builds. Put on one zero, their energies agreed within 0.13 meV per atom in nine of ten, but about one magnetic run in fifty ended in another state."}, "notes": ["The moments are spins alone, and a site's is that within a sphere whose radius is about 0.4 of its atom's shortest bond.", "A label such as Pt1 counts that element's sites, in the structure's order.", "The values with spin–orbit coupling rest on a further run, with no atom moved and the spins started along c. All the others leave it out.", "The polarisation is averaged over about 0.1 eV.", "Moments that are too large can reverse the polarisation's sign, as they do in iron.", "In our tests r²SCAN made most magnetic metals' net moments too large, a few by over half. A weak moment can be several times too large, and even a large one may not be real."], "caution": "Some of these results are doubtful; see the notes after them.", "values": {"magnetic_order": "ferromagnetic", "kind_of_order_is_decided_in_this_method": false, "net_moment_μB_per_formula_unit": 3.47, "magnetisation_T": 0.22, "site_moments_μB": {"Ti": 0.08, "Cr": 3.38, "Pt1": -0.04, "Pt3": -0.03}, "spin_polarisation_at_fermi_level_percent": 33, "with_spin_orbit": {"sizes_of_spin_moments_μB": {"Cr": 3.37}, "net_spin_moment_μB_per_formula_unit": 3.45}, "without_it_on_the_same_k_points": {"sizes_of_spin_moments_μB": {"Cr": 3.38}, "net_spin_moment_μB_per_formula_unit": 3.4}, "list_of_orders": [{"order": "parallel spins", "energy_meV_per_magnetic_atom": 0}, {"order": "spins opposed in none of the Cr–Cr pairs at 3.92 Å and all at 11.75 Å", "energy_meV_per_magnetic_atom": 0.0}, {"order": "spins opposed in all of the Cr–Cr pairs at 3.92 Å and half at 11.75 Å", "energy_meV_per_magnetic_atom": 30}, {"order": "spins opposed in all of the Cr–Cr pairs at 3.92 Å and all at 11.75 Å", "energy_meV_per_magnetic_atom": 35}]}, "structure": {"cell": {"a": 3.915, "c": 11.746}, "sites": [["Ti", "2g", 0, 0, 0.3288], ["Cr", "1a", 0, 0, 0], ["Pt", "1c", 0.5, 0.5, 0], ["Pt", "2e", 0, 0.5, 0.5], ["Pt", "2h", 0.5, 0.5, 0.3349], ["Pt", "4i", 0, 0.5, 0.1703]], "relaxed_in": "r²SCAN", "starting_structure": "a calculated one from the Alexandria database"}, "ground_state": {"method": "r²SCAN", "program": "dft", "energy_above_hull_meV_per_atom": 0}, "notes_on_the_results": {"notes": ["By their coarse meshes of k-points, the list's energies can be several meV off.", "The magnetic order is undecided, since the lowest states are too close to rank with confidence. One of them has opposed spins and no net moment, and the values are for another.", "This is the lowest state found from seven collinear starts. The list's distances and energies, per Cr, are from rougher runs with fewer k-points, on the structure relaxed from parallel spins. With the two compared states relaxed and with the full k-points, the best other state lies 2.8 meV per Cr higher. The list leaves out further states, from +36 up."]}}